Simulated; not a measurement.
{"film": "amorphous WO₃", "guest": "Ti", "method": "Plane-wave PAW DFT in our DFT code, at Γ, in fixed periodic cells with one added atom of the guest. Many starts were proposed by a learned potential, and r²SCAN found every structure here, with a cutoff of 330 eV, coarse grids and a held total spin. Energies are single points at those structures, with a free spin and the program's search for lower electronic states, in r²SCAN, r²SCAN+rVV10 and PBEsol at 570 eV, and in HSE06 and DD-PBE0 at 510 eV. (The cutoffs are smooth, and the program's warnings quote their upper ends, 10% higher.) Another method may prefer another site, spin or path than r²SCAN's. DD-PBE0 is PBE0 with 1/ε∞ of exact exchange, here 0.29. A full shell with a wide gap was tested for a magnetic state only in r²SCAN. There is no spin–orbit coupling, and no thermal or zero-point term. A cell's highest filled and lowest empty Kohn–Sham levels are given where they lie at the guest, shifted for its images, which can put them outside the gap.", "cells": "The film is modelled by 6 periodic cells, with no surface, which were chosen from 7 for a low energy and a wide gap. First the learned potential PET-MAD-S 1.6 quenched them from the melt at a median rate of about 70 K/ps, with springs to keep hot anions from pairing. r²SCAN, in an earlier build of our DFT code, then aged each by keeping whichever of over 100 local disturbances lowered it, and r²SCAN+rVV10 relaxed it to zero stress. The cells that are wide enough to use are open ones, with large voids and many terminal O. This record uses 2 of them.", "check_against_measurements": "We found no measured energy of solution or charge level to check these against. Ten ions' bonds in silica, two silicate glasses and As₂Se₃ were a mean of 3.7% from those in X-ray absorption, and mostly too long, which missed our mark of 3%. The measured ions have compensating charges nearby, which these lack, and six are in a glass of another composition.", "known_errors": "Cells scatter by a median 0.14 eV, and in 10 trials another seed's first search moved the stablest energy by a mean of 0.15 eV (each about 6% of a typical one), and at worst by 0.65 eV. In cells four times as large, 9 energies at charge +1 moved by a mean of 0.02 eV (about 1%), 16 at +2 by 0.10 eV (2%), and 10 at higher charges by 0.25 eV (5%), and at worst by 0.53 eV. About a tenth of charged sites have a potential that is centred away from the guest, and can be further off. VASP's r²SCAN, at the same structures, differed from 21 energies of solution by a mean of 0.04 eV (1.5%). A search twice as hard found a site over 0.1 eV lower for 16 of 81 charges, and ended that much higher for 3. Real films have rarer and deeper sites, and other defects, than a few small cells do, and their density may differ.", "film_alone": {"atoms_in_a_cell": {"O": 81, "W": 27}, "density_g_per_cm3": 5.0, "gap_at_Γ_eV": {"r²SCAN": 2.71, "r²SCAN+rVV10": 2.71, "PBEsol": 2.35, "HSE06": 3.7, "DD-PBE0": 4.81}}, "definitions": "An energy of solution is that of moving one atom from its own crystal (hcp Ti, relaxed in each semilocal method on a dense mesh), or from the vacuum, to the lowest site found in a cell. Any electrons go to or from the middle of that method's gap. A real contact sets another Fermi level, and each eV higher adds the charge × 1 eV, so a negative energy needn't mean that the metal dissolves. A charge is the whole cell's, and needn't be the guest's oxidation state. Its images are corrected by Kumagai and Oba's scheme. Charges from 0 to +4 were tried. A learned potential relaxed over 100 starts in a cell, in its voids and its bonds, and at each charge r²SCAN relaxed the lowest few and some others. In cell 1 r²SCAN also started from low sites found there for Ru. In cell 2 r²SCAN also started from low sites found there for Ru and Mn. The guest replaces no atom, so a slow reaction with the film could end lower. A charge has values only if r²SCAN leaves no loose electron, hole or spin in the film in at least half of the cells, though the film's own bonds may take up or give a pair of electrons. A level under 0 or over the gap lies in a band. Two of the film's atoms count as bonded up to 0.33 Å over their covalent radii's sum, unless both are Si, Ge, B or P and they share two or more N, O or C neighbours. A bond is listed as broken or made only if their distance also changes by over 0.5 Å, and a metal's contacts with metals, Si or Ge aren't listed.", "stablest_charge_at_mid-gap": {"r²SCAN": "+4", "r²SCAN+rVV10": "+4", "PBEsol": "+4", "HSE06": "+4", "DD-PBE0": "+4"}, "its_mean_energy_of_solution_eV": {"from_its_crystal": {"r²SCAN": -9.88, "r²SCAN+rVV10": -9.53, "PBEsol": -8.98}, "from_the_free_atom": {"r²SCAN": -14.53, "r²SCAN+rVV10": -14.4, "PBEsol": -14.81, "HSE06": -15.28, "DD-PBE0": -15.37}}, "references'_moments_μB": {"the_free_atom": {"r²SCAN": 4.0, "r²SCAN+rVV10": 4.0, "PBEsol": 4.0, "HSE06": 2.0, "DD-PBE0": 2.0}}, "methods_agree_on": {"the_sign_from_its_crystal": true, "the_sign_from_the_free_atom": true}, "by_charge": {"+4": {"mean_from_its_crystal_eV": {"r²SCAN": -9.88, "r²SCAN+rVV10": -9.53, "PBEsol": -8.98}, "mean_from_the_free_atom_eV": {"r²SCAN": -14.53, "r²SCAN+rVV10": -14.4, "PBEsol": -14.81, "HSE06": -15.28, "DD-PBE0": -15.37}, "r²SCAN_lowest_sites": {"cell 1": {"from_its_crystal_eV": -9.78, "charge_correction_in_that_eV": 0.8, "film's_bonds_changed": {"broken": {"W–O": 15}, "made": {"W–O": 11}}, "neighbours_Å": "O 1.78, O 1.87, O 1.89, O 1.90, O 2.16", "guest's_Bader_charge_e": 2.36, "cell's_moment_μB": 0, "atoms_within_3.6_Å_of_the_guest_xyz": "O 0.13 -1.41 1.08; O -0.59 -1.05 -1.42; O -1.67 0.87 0.18; O 1.42 0.80 -0.97; O 0.81 1.19 1.61; W 2.82 1.91 -0.65; W -0.96 -2.95 1.60; O -1.05 -3.31 -0.32; W -1.75 -2.46 -1.77"}, "cell 2": {"from_its_crystal_eV": -9.99, "charge_correction_in_that_eV": 0.79, "film's_bonds_changed": {"broken": {"W–O": 16}, "made": {"W–O": 11}}, "neighbours_Å": "O 1.74, O 1.88, O 1.91, O 1.95, O 2.21", "guest's_Bader_charge_e": 2.35, "cell's_moment_μB": 0, "atoms_within_3.6_Å_of_the_guest_xyz": "O 1.73 -0.09 0.17; O -0.29 0.17 1.85; O -0.76 -1.74 -0.20; O -0.33 1.91 -0.15; O 0.32 0.04 -2.19; W 2.41 0.49 1.93; O 1.84 2.18 1.46; O 2.07 -1.51 2.21; W 0.67 3.32 0.31"}}}}, "charges_with_no_value": {"0": "In r²SCAN an electron lies in the film, away from the guest, in most or all of the cells.", "+1": "In r²SCAN an electron lies in the film, away from the guest, in most or all of the cells.", "+2": "In r²SCAN an electron lies in the film, away from the guest, in most or all of the cells.", "+3": "In r²SCAN an electron lies in the film, away from the guest, in most or all of the cells."}, "doubts": ["Some of these results are doubtful; see the notes after them."], "notes_on_the_results": {"doubts": ["At charge +4 in cell 1, the film ends 0.57 eV lower in r²SCAN once the guest is taken out again, and that gain isn't counted.", "At charge +4 in cell 2, the film ends 0.27 eV lower in r²SCAN once the guest is taken out again, and that gain isn't counted."]}, "run_times": ["the guest's starting places, by geometry alone, 2 runs: 5 to 7 s each on 4 vCPUs (AMD EPYC 9755).", "relaxations with a learned potential, and not DFT, 20 runs (109 atoms): 5 to 30 s each on one shared H100.", "relaxations at each charge, in r²SCAN at the searches' cutoff, in our DFT code, 2 runs (109 atoms): 150 to 227 s each on one H100.", "relaxations at each charge, in r²SCAN at the searches' cutoff, in our DFT code, 4 runs (109 atoms): 1 to 226 s each on 4 vCPUs (AMD EPYC 9755).", "single points in r²SCAN, then r²SCAN+rVV10, then PBEsol, with the search for lower states, in our DFT code, 4 runs (108 to 109 atoms): 149 to 246 s each on 8 vCPUs (AMD EPYC, AMD EPYC 9755).", "single points in HSE06, then DD-PBE0, with the search for lower states, in our DFT code, 2 runs (108 atoms): 16 to 29 s each on one H200.", "relaxations of the film with the guest taken out, in r²SCAN at the searches' cutoff, in our DFT code, 2 runs (108 atoms): 217 to 452 s each on 4 vCPUs (AMD EPYC 9755).", "single points in r²SCAN, with the search for lower states, in our DFT code, 2 runs (108 atoms): 133 to 144 s each on 8 vCPUs (AMD EPYC 9755).", "single points in HSE06, then DD-PBE0, with the search for lower states, in our DFT code, 2 runs (109 atoms): 25 s each on one H100.", "the free atom in r²SCAN, in our DFT code (1 atoms): 245 s on 8 vCPUs (AMD EPYC).", "the free atom in r²SCAN+rVV10, in our DFT code (1 atoms): 95 s on 8 vCPUs (AMD EPYC).", "the free atom in PBEsol, in our DFT code (1 atoms): 60 s on 8 vCPUs (AMD EPYC).", "the free atom in HSE06, in our DFT code (1 atoms): 80 s on 8 vCPUs (AMD EPYC).", "the free atom in DD-PBE0, in our DFT code (1 atoms): 128 s on 8 vCPUs (AMD EPYC 9755).", "the guest's own crystal, relaxed in r²SCAN, in our DFT code (2 atoms): 14 s on 8 vCPUs (AMD EPYC).", "the guest's own crystal, relaxed in r²SCAN+rVV10, in our DFT code (2 atoms): 18 s on 8 vCPUs (AMD EPYC).", "the guest's own crystal, relaxed in PBEsol, in our DFT code (2 atoms): 10 s on 8 vCPUs (AMD EPYC)."]}